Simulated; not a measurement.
{"formula": "Pd2Au3Sn2", "space_group": "C2/m", "property": "Mössbauer parameters", "of": {"nucleus": "119Sn"}, "method": {"name": "r²SCAN", "program": "dft", "known_error": "In our tests its isomer shifts missed 27 measured ones by 0.12 mm/s on average, and its splittings were typically a quarter off, and too large for tin(II)."}, "notes": ["The parameters are for atoms at rest. Velocities are for the γ ray of 23.87 keV. The splitting has the sign of eQVzz, for the excited level's tabulated quadrupole moment Q of −132 mb (Stone, IAEA, INDC(NDS)-0833, 2021).", "The isomer shift is against CaSnO₃ or SnO₂, from the density at the nucleus by a straight line that is fitted to the measured shifts of 27 sites. How well it ranks similar crystals hasn't been tested.", "Spin–orbit coupling is left out, which can move the gradients at and beside Au and Sn. In our tests it moved some heavy elements' by next to nothing, and Bi's in Bi₂Se₃ by over half."], "structure": {"cell": {"a": 9.712, "b": 4.084, "c": 6.512, "beta": 98.51}, "sites": [["Pd", "4i", 0.4014, 0, 0.2499], ["Au", "2a", 0, 0, 0], ["Au", "4i", 0.1262, 0, 0.4342], ["Sn", "4i", 0.2982, 0, 0.8238]], "relaxed_in": "r²SCAN", "starting_structure": "a calculated one from the Alexandria database"}, "values": {"sites": {"Sn": {"isomer_shift_mm_per_s": 1.96, "quadrupole_splitting_mm_per_s": -0.66, "Vzz_1e21_V_per_m2": 7.24, "asymmetry": 0.76, "Vzz_axis": "at 50° to its shortest bond (to Au)"}}}, "ground_state": {"method": "r²SCAN", "program": "dft", "energy_above_hull_meV_per_atom": 103, "magnetic_order": "none"}, "notes_on_the_results": {"notes": ["By Löwdin's projections, Sn's valence shell holds 1.54 s and 2.76 p electrons, of which the p orbital along the axis of Vzz holds 0.87 electrons, and the two across it 0.95 each on average. These counts move charge from anions to cations, so they compare only between sites with like neighbours, and to about 0.03 electron. In our tests an imbalance of under 0.2 electron followed the gradient poorly. In a few test crystals an s electron was worth about +3.6 mm/s of shift, and a p electron −0.4."]}, "run_times": {"this_property": ["r²SCAN single point with electric field gradients, 2 runs (7 atoms): 17 s (1,600 k-points) and 29 s (3,200 k-points) on 16 vCPUs (Intel Xeon).", "r²SCAN single point (7 atoms, 768 k-points): 19 s on 16 vCPUs (Intel Xeon).", "Together these used 17 vCPU-minutes."]}}